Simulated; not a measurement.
{"formula": "Re2NS2Cl11", "space_group": "C2/c", "property": "band gap", "method": {"name": "HSE06, without phonons or spin–orbit coupling", "program": "dft", "known_error": "In our one test on a magnet of a 4d or 5d metal HSE06's gap was about 2 eV wider than the measured one, and in 44 magnetic insulators of 3d metals it missed by 0.7 eV on average."}, "notes": ["Spin–orbit coupling, which is left out, may change this gap.", "Coordinates of k are in the reciprocal axes of the conventional cell.", "The remaining notes are on the crystal's structure and ground state.", "The magnetic orders were compared without spin–orbit coupling, which is strong on Re, and can change which is lowest.", "r²SCAN+rVV10 can choose the wrong magnetic order, or give one to a crystal that really has none."], "values": {"band_gap_eV": 2.08, "gap_type": "indirect, but nearly direct", "valence_top_at": "Γ", "conduction_bottom_at": "zone-boundary point k = (0, 1, 0)", "least_direct_gap_eV": 2.11, "least_direct_gap_at": "zone-boundary point k = (0, 1, 0)", "band_gap_with_spin_orbit_eV": null}, "structure": {"cell": {"a": 11.814, "b": 12.625, "c": 11.364, "beta": 107.19}, "sites": [["Re", "8f", 0.0993, 0.1749, 0.2161], ["N", "4e", 0, 0.7072, 0.25], ["S", "8f", 0.0782, 0.326, 0.8791], ["Cl", "4e", 0, 0.0147, 0.25], ["Cl", "8f", 0.0864, 0.2513, 0.4086], ["Cl", "8f", 0.085, 0.4847, 0.8957], ["Cl", "8f", 0.1182, 0.1015, 0.0377], ["Cl", "8f", 0.1926, 0.3282, 0.1851], ["Cl", "8f", 0.226, 0.4004, 0.6699]], "relaxed_in": "r²SCAN+rVV10", "starting_structure": "a measured one from the Crystallography Open Database"}, "ground_state": {"method": "r²SCAN+rVV10", "program": "dft", "energy_above_hull_meV_per_atom": 50, "band_gap_eV": 1.14, "band_gap_with_spin_orbit_eV": 1.08, "magnetic_order": "antiferromagnetic"}, "notes_on_the_results": {"notes": ["HSE06 with spin–orbit coupling isn't set up here for magnets. The change that the coupling makes in r²SCAN+rVV10 would leave a gap of 2.02 eV, but what it does to this partly filled shell there needn't hold in HSE06."]}, "run_times": {"this_property": ["HSE06 single point with band energies (32 atoms, 12 k-points, bands at 3 k-points, spin-polarised): 1.9 min on 32 vCPUs (Intel Xeon)."]}}